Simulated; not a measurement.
{"formula": "TiMnPd14", "space_group": "P4/mmm", "property": "magnetic ground state among collinear orders", "method": {"name": "r²SCAN", "program": "dft", "known_error": "On metals of V to Ni other than oxides and halides in our tests, it told rightly whether a magnet has a net moment or is an antiferromagnet in 82 of 96, made strong magnets' net moments 14% too large on average, and gave moments to 13 of 22 that have no magnetic order. Its competing phases and elements may have used any of our builds. Put on one zero, their energies agreed within 0.13 meV per atom in nine of ten, but about one magnetic run in fifty ended in another state."}, "notes": ["The moments are spins alone, and a site's is that within a sphere whose radius is about 0.4 of its atom's shortest bond.", "A label such as Pd2 counts that element's sites, in the structure's order.", "Moments that are too large can reverse the polarisation's sign, as they do in iron.", "In our tests r²SCAN made most magnetic metals' net moments too large, a few by over half. A weak moment can be several times too large, and even a large one may not be real."], "caution": "Some of these results are doubtful; see the notes after them.", "structure": {"cell": {"a": 5.528, "c": 7.79}, "sites": [["Ti", "1a", 0, 0, 0], ["Mn", "1c", 0.5, 0.5, 0], ["Pd", "1b", 0, 0, 0.5], ["Pd", "1d", 0.5, 0.5, 0.5], ["Pd", "2e", 0, 0.5, 0.5], ["Pd", "2f", 0, 0.5, 0], ["Pd", "8r", 0.248, 0.248, 0.2437]], "relaxed_in": "r²SCAN", "starting_structure": "a calculated one from the Alexandria database"}, "values": {"magnetic_order": "ferromagnetic", "kind_of_order_is_decided_in_this_method": false, "net_moment_μB_per_formula_unit": 5.62, "magnetisation_T": 0.28, "site_moments_μB": {"Ti": -0.14, "Mn": 4.16, "Pd2": 0.11, "Pd3": 0.14, "Pd4": 0.14, "Pd5": 0.12}, "spin_polarisation_at_fermi_level_percent": -22, "list_of_orders": [{"order": "parallel spins", "energy_meV_per_magnetic_atom": 0}, {"order": "spins opposed in 1/4 of the Mn–Mn pairs at 5.53 Å and all at 7.79 Å", "energy_meV_per_magnetic_atom": 2.9}, {"order": "spins opposed in none of the Mn–Mn pairs at 5.53 Å and all at 7.79 Å", "energy_meV_per_magnetic_atom": 4.6}, {"order": "spins opposed in all of the Mn–Mn pairs at 5.53 Å and none at 7.79 Å", "energy_meV_per_magnetic_atom": 11.2}]}, "ground_state": {"method": "r²SCAN", "program": "dft", "energy_above_hull_meV_per_atom": 20}, "notes_on_the_results": {"notes": ["By their coarse meshes of k-points, the list's energies can be several meV off.", "The polarisation is averaged over about 0.1 eV, and is negative since it favours the minority spin.", "The magnetic order is undecided, since the lowest states are too close to rank with confidence. One of them has opposed spins and no net moment, and the values are for another.", "This is the lowest state found from seven collinear starts. The list's distances and energies, per Mn, are from rougher runs with fewer k-points, on the structure relaxed from parallel spins. With the two compared states relaxed and with the full k-points, the best other state (spins opposed in none of the pairs at 5.53 Å and all at 7.79 Å) lies 0.8 meV per Mn higher. The list leaves out further states, from +13.3 up."]}}